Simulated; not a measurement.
{"formula": "Cs2FeO4", "space_group": "Pnma", "property": "orbital make-up of the electronic states", "method": {"name": "r²SCAN+U (U = 2.5 eV on Fe), with Löwdin's projections of the states", "program": "our DFT code", "known_error": "In our tests on eleven compounds of Cr to Ni, VASP's U, which acts on other orbitals than our DFT code's, gave the d states 1 to 9 points more of the valence edge, in one made the lowest empty state another band's, and moved the d states' centre up by up to 0.4 eV and the anion's p down by up to 0.6 in the five where those were compared, while another choice of orbitals often changes a share by 10 to 60% of itself."}, "notes": ["Our DFT code projects the states on free atoms' orbitals, made orthogonal by Löwdin's method, and our own script averages over energy, so counts and shares are approximate.", "A shell's centre is the mean energy of the middle 80% of its filled states, over all its element's atoms, and its marks are the means around their 10% and 90% points. Its count includes its share of the bonds, so a formally empty shell has one too.", "What a shell has below the lowest energy that is counted, as in the 2s bands of N, O and F, is left out, so its count can be short.", "Energies are from the valence-band top, and states are counted down to −12 eV, or −17 for Cs 5p. A shell may have gaps between its marks, so its centre is a mean and needn't be a level. Weight in a distant band can pull a mark far out, and the centre too.", "The U lowers the filled states of the shell that it acts on and raises the empty ones, so these figures depend on its size.", "The shares of the highest filled and the lowest empty state are means over any states that are degenerate with them. Those within 0.3 eV can differ, since a flatter band nearby can outweigh that state.", "The rest of the states lies in shells that aren't named, such as most elements' outer s, or in no orbital, as between the atoms. Most metals' empty p shells aren't projected on, so their neighbours' counts and shares take in part of that weight.", "The empty d shell of Cs isn't projected on, so the other atoms' shares take in part of that weight.", "These states are calculated without spin–orbit coupling, which would split Cs 5p.", "The remaining notes are on the crystal's structure and ground state.", "In our tests on oxides, the gap in r²SCAN with a U missed measured ones by 0.5 eV on average, and was about as often too wide as too narrow.", "r²SCAN+U can choose the wrong magnetic order, or give one to a crystal that really has none."], "caution": "The crystal's structure or ground state is in some doubt; see the notes after the results.", "structure": {"cell": {"a": 8.429, "b": 6.274, "c": 11.113}, "sites": [["Cs", "4c", 0.0152, 0.25, 0.1939], ["Cs", "4c", 0.3338, 0.25, 0.9087], ["Fe", "4c", 0.2625, 0.25, 0.5811], ["O", "4c", 0.2038, 0.25, 0.4397], ["O", "4c", 0.4564, 0.25, 0.5891], ["O", "8d", 0.1916, 0.036, 0.6473]], "relaxed_in": "r²SCAN+U (U = 2.5 eV on Fe)", "starting_structure": "a calculated one from the Materials Project"}, "values": {"filled_shells": {"Cs 5p": {"electrons_per_atom": 5.9, "centre_eV": -6.66, "lower_mark_eV": -7.1, "upper_mark_eV": -5.6}, "Fe 3d": {"electrons_per_atom": 5.7, "centre_eV": -4.78, "lower_mark_eV": -6.4, "upper_mark_eV": -2.2}, "O 2p": {"electrons_per_atom": 4.8, "centre_eV": -2.23, "lower_mark_eV": -4.9, "upper_mark_eV": -0.5}}, "shares_within_0.3_eV_of_the_valence_band_top_percent": {"O 2p": 74, "Fe 3d": 22, "the rest": 4}, "shares_within_0.3_eV_of_the_conduction_band_bottom_percent": {"O 2p": 53, "Fe 3d": 41, "the rest": 5}, "shares_of_the_highest_filled_state_percent": {"O 2p": 76, "Fe 3d": 21, "the rest": 3}, "shares_of_the_lowest_empty_state_percent": {"O 2p": 51, "Fe 3d": 40, "the rest": 9}, "other_spins_edge_below_the_valence_band_top_eV": 0.56, "other_spins_edge_above_the_conduction_band_bottom_eV": 0.22, "top_and_bottom_have_opposite_spins": false}, "ground_state": {"method": "r²SCAN+U", "program": "our DFT code", "energy_above_hull_meV_per_atom": 45, "magnetic_order": "ferromagnetic", "kind_of_order_is_decided_in_this_method": false}, "notes_on_the_results": {"notes": ["The highest energy at which Cs 5p holds most of the states is −6.22 eV, and the next band begins 0.05 eV above that.", "The remaining notes are on the crystal's structure and ground state.", "The magnetic order is undecided, since the lowest states are too close to rank with confidence.", "The gap depends on the order: in r²SCAN+U and on the same k-points, another state, with opposed spins and no net moment, has a gap that is 0.14 eV wider.", "The electrons with a U may settle in several states, and this is the lowest that a search found in this cell."]}, "run_times": {"this_property": ["Our DFT code, r²SCAN+U single point with density of states (28 atoms, 36 k-points, 315-point k-mesh for the density of states, spin-polarised): 1.9 min on 16 vCPUs (AMD EPYC)."]}}